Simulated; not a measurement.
{"material": "amorphous BaO on GaP", "family": "amorphous insulators on silicon, germanium and other cubic channels", "design": {"channel": "GaP", "host": "Ba", "guest": null, "share": 0.5, "nitrogen": 0}, "what": "one periodic stack of amorphous BaO and GaP(001), with two interfaces", "formula": "Ba51Ga48O63P40", "method": "A stack is periodic, with two abrupt interfaces on GaP(001), and has no native oxide, interlayer, hydrogen or fixed charge. Both of the channel's faces end in Ga. The insulator has just enough extra anions to take the electrons of the faces' cut bonds. The insulator was melted and quenched between the faces by the learned potential PET-MAD, with every mass set to 25 u, under restraints that keep the channel whole, its back bonds free of anions, the anions apart and the film unpolarised. Then r²SCAN relaxed it for up to about eight steps at one k-point, with the channel's inner planes held, and lined up the two sides by the potentials at their atoms. The insulator's edges are medians over 6 cells of the glass alone, which PET-MAD quenched and r²SCAN relaxed. They are from PBE0 with 1/ε∞ of exact exchange, in one snapshot of PET-MAD's zero-point and 300 K vibrations. The channel's edges are HSE06's at r²SCAN's lattice, with the valence edge raised as spin–orbit coupling raises r²SCAN's. The code is our DFT code, but for the channel's lattice and spin–orbit shift and the glass's ε∞, which are VASP's.", "check_against_measurements": {"summary": "This method failed its check, against internal photoemission from one group on 12 channels and photoemission from seven groups on silicon. Between channels, a change in the insulator's conduction edge over the channel's valence edge was 0.68 eV off (root mean square), where 0.5 was allowed and predicting no change gives 0.70. A change of insulator was 0.69 eV off for electrons, against 0.64, and 0.87 for holes, against 0.92. Without silica, both were about twice as far off as predicting no change. Against internal photoemission, the conduction edges of insulators other than silica lay 0.5 eV too low on silicon, on average, and 0.5 eV too high on germanium. Barriers for holes were 0.7 eV too high on average, and Al₂O₃'s and HfO₂'s on silicon 0.9 to 2.3 eV too high. Nine of the alloy channels weren't compared, SiGe among them. The channel's gap, which the barrier for electrons subtracts, is unchecked, as are the density, the permittivity and the bonds.", "properties": {}}, "caveats": ["The potential feels no long-range field, and it sets where the ions near the interface end up, and so the interface's dipole. Melting eight pairs again in r²SCAN moved their mean barriers by up to 0.7 eV, and the standard errors leave that out.", "A stack has a gap if r²SCAN gives it over 0.3 eV at its one k-point. The others are averaged in, and the mean is unsound if they are the majority.", "By our own rule, a cell is partly crystallised if its cations' strongest Bragg peak is over half a perfect crystal's. Glassy ones have 0.15 to 0.4 of it, and some lie between.", "The hybrid's gaps of these glasses can miss those of real films by about 2 eV either way. Silica's is 9.9 eV against a measured 8.9 (Afanas'ev and Stesmans, 2000)."], "this_stack": {"electron_barrier_ev": -0.147, "hole_barrier_ev": 1.606, "r2scan_gap_at_one_k_point_ev": 1.425}, "mean_of_all_stacks": {"electron_barrier_ev": 0.164, "hole_barrier_ev": 1.295, "percent_with_a_gap": 100.0}, "partly_crystallised": false, "strongest_bragg_peak_of_the_cations": 0.478, "mean_atom_of_the_channel_faces": {"bonds_to_insulator_anions": 2.0, "bonds_to_insulator_cations": 0.0, "bonds_along_the_face": 0.0, "share_with_under_four_bonds": 0.0}, "largest_force_left_ev_angstrom": 0.243, "quench_ps": 13.8, "structure_from_learned_potential": {"lattice_angstrom": [[10.9, 0.0, 0.0], [0.0, 10.9, 0.0], [0.0, 0.0, 40.979]], "sites_fractional": [["Ga", 0.9979, 0.9939, 0.3344], ["Ga", 0.2571, 0.268, 0.333], ["Ga", 0.0151, 0.5198, 0.3264], ["Ga", 0.2369, 0.7417, 0.327], ["Ga", 0.4494, 0.9683, 0.3368], ["Ga", 0.7945, 0.2917, 0.3317], ["Ga", 0.4856, 0.491, 0.3333], ["Ga", 0.762, 0.7801, 0.3337], ["P", 0.1309, 0.3792, 0.2972], ["P", 0.366, 0.1202, 0.302], ["P", 0.1207, 0.8797, 0.2978], ["P", 0.3776, 0.623, 0.2982], ["P", 0.6337, 0.3833, 0.3013], ["P", 0.8834, 0.1318, 0.301], ["P", 0.6148, 0.8828, 0.3021], ["P", 0.8689, 0.6365, 0.2992], ["Ga", 0.0036, 0.2516, 0.2656], ["Ga", 0.2497, 0.001, 0.2657], ["Ga", 0.9982, 0.753, 0.2654], ["Ga", 0.2541, 0.5017, 0.2645], ["Ga", 0.5019, 0.2483, 0.2685], ["Ga", 0.7485, 0.0043, 0.2677], ["Ga", 0.504, 0.7526, 0.2664], ["Ga", 0.7518, 0.5046, 0.2659], ["P", 0.125, 0.125, 0.2327], ["P", 0.375, 0.375, 0.2327], ["P", 0.125, 0.625, 0.2327], ["P", 0.375, 0.875, 0.2327], ["P", 0.625, 0.125, 0.2327], ["P", 0.875, 0.375, 0.2327], ["P", 0.625, 0.625, 0.2327], ["P", 0.875, 0.875, 0.2327], ["Ga", 0.0, 0.0, 0.1995], ["Ga", 0.25, 0.25, 0.1995], ["Ga", 0.0, 0.5, 0.1995], ["Ga", 0.25, 0.75, 0.1995], ["Ga", 0.5, 0.0, 0.1995], ["Ga", 0.75, 0.25, 0.1995], ["Ga", 0.5, 0.5, 0.1995], ["Ga", 0.75, 0.75, 0.1995], ["P", 0.125, 0.375, 0.1662], ["P", 0.375, 0.125, 0.1662], ["P", 0.125, 0.875, 0.1662], ["P", 0.375, 0.625, 0.1662], ["P", 0.625, 0.375, 0.1662], ["P", 0.875, 0.125, 0.1662], ["P", 0.625, 0.875, 0.1662], ["P", 0.875, 0.625, 0.1662], ["Ga", 0.0, 0.25, 0.133], ["Ga", 0.25, 0.0, 0.133], ["Ga", 0.0, 0.75, 0.133], ["Ga", 0.25, 0.5, 0.133], ["Ga", 0.5, 0.25, 0.133], ["Ga", 0.75, 0.0, 0.133], ["Ga", 0.5, 0.75, 0.133], ["Ga", 0.75, 0.5, 0.133], ["P", 0.125, 0.125, 0.0997], ["P", 0.375, 0.375, 0.0997], ["P", 0.125, 0.625, 0.0997], ["P", 0.375, 0.875, 0.0997], ["P", 0.625, 0.125, 0.0997], ["P", 0.875, 0.375, 0.0997], ["P", 0.625, 0.625, 0.0997], ["P", 0.875, 0.875, 0.0997], ["Ga", 0.0018, 0.9974, 0.0664], ["Ga", 0.2505, 0.2509, 0.0655], ["Ga", 0.0064, 0.5048, 0.0649], ["Ga", 0.2497, 0.7497, 0.0624], ["Ga", 0.497, 0.9941, 0.0651], ["Ga", 0.7512, 0.2487, 0.0691], ["Ga", 0.5006, 0.499, 0.0664], ["Ga", 0.7531, 0.7492, 0.0663], ["P", 0.14, 0.3876, 0.0309], ["P", 0.3652, 0.1153, 0.0314], ["P", 0.1144, 0.8826, 0.0271], ["P", 0.3923, 0.6198, 0.0273], ["P", 0.6284, 0.3673, 0.0364], ["P", 0.871, 0.1252, 0.0365], ["P", 0.6275, 0.8678, 0.032], ["P", 0.8839, 0.6369, 0.031], ["Ga", 0.989, 0.2628, 0.0079], ["Ga", 0.2021, 0.043, 0.9934], ["Ga", 0.955, 0.7993, 0.9906], ["Ga", 0.3209, 0.4607, 0.9916], ["Ga", 0.5169, 0.2255, 0.0048], ["Ga", 0.7406, 0.0125, 0.0023], ["Ga", 0.561, 0.7098, 0.9946], ["Ga", 0.7624, 0.4893, 0.0064], ["Ba", 0.2748, 0.7594, 0.9541], ["Ba", 0.5304, 0.3238, 0.572], ["O", 0.7467, 0.2392, 0.3719], ["O", 0.7308, 0.2822, 0.5321], ["Ba", 0.1005, 0.6717, 0.8081], ["O", 0.7041, 0.7501, 0.3752], ["O", 0.3265, 0.5668, 0.8148], ["O", 0.6651, 0.5309, 0.6024], ["Ba", 0.2441, 0.953, 0.8786], ["Ba", 0.2638, 0.4913, 0.3904], ["Ba", 0.4503, 0.7513, 0.833], ["O", 0.3079, 0.9135, 0.8176], ["Ba", 0.5506, 0.0792, 0.4797], ["Ba", 0.5093, 0.9796, 0.629], ["Ba", 0.3413, 0.706, 0.4798], ["O", 0.3619, 0.1844, 0.5375], ["O", 0.4076, 0.2104, 0.446], ["O", 0.1804, 0.6248, 0.4365], ["Ba", 0.7479, 0.7706, 0.4722], ["O", 0.3261, 0.4325, 0.6055], ["O", 0.0439, 0.0352, 0.376], ["O", 0.4988, 0.4126, 0.8934], ["O", 0.4251, 0.1026, 0.8922], ["O", 0.66, 0.58, 0.9783], ["Ba", 0.665, 0.4388, 0.4897], ["Ba", 0.3494, 0.942, 0.5518], ["O", 0.7415, 0.1769, 0.8939], ["O", 0.9199, 0.5083, 0.6708], ["Ba", 0.3028, 0.4387, 0.7643], ["O", 0.5033, 0.5425, 0.3763], ["Ba", 0.8382, 0.7018, 0.6353], ["O", 0.7814, 0.2486, 0.6915], ["Ba", 0.2741, 0.5177, 0.8801], ["Ba", 0.9708, 0.2508, 0.3967], ["Ba", 0.1495, 0.851, 0.6296], ["O", 0.3364, 0.8449, 0.3525], ["O", 0.2418, 0.6737, 0.6611], ["O", 0.0914, 0.1689, 0.9807], ["O", 0.128, 0.6267, 0.3496], ["Ba", 0.0208, 0.4835, 0.9506], ["O", 0.2479, 0.0004, 0.952], ["Ba", 0.4482, 0.6022, 0.6346], ["Ba", 0.7925, 0.0799, 0.5738], ["Ba", 0.0135, 0.5074, 0.4691], ["O", 0.2171, 0.9133, 0.7363], ["O", 0.0801, 0.3043, 0.9075], ["O", 0.2586, 0.5095, 0.9525], ["Ba", 0.9208, 0.726, 0.8975], ["O", 0.1969, 0.265, 0.375], ["O", 0.8198, 0.6047, 0.5178], ["Ba", 0.4916, 0.7784, 0.3979], ["Ba", 0.9131, 0.4148, 0.7225], ["O", 0.7198, 0.1422, 0.4446], ["O", 0.0032, 0.9558, 0.8841], ["Ba", 0.7556, 0.9984, 0.3946], ["O", 0.0892, 0.2369, 0.4514], ["O", 0.6946, 0.8187, 0.8799], ["Ba", 0.9007, 0.0892, 0.4796], ["Ba", 0.2894, 0.2363, 0.9321], ["Ba", 0.2004, 0.2273, 0.588], ["Ba", 0.9236, 0.3776, 0.8694], ["Ba", 0.2756, 0.3112, 0.4934], ["O", 0.9775, 0.8715, 0.8039], ["O", 0.8673, 0.3653, 0.9859], ["O", 0.2736, 0.023, 0.6036], ["O", 0.0443, 0.5761, 0.8607], ["O", 0.8009, 0.5414, 0.4428], ["O", 0.0303, 0.6652, 0.597], ["Ba", 0.5452, 0.2476, 0.6912], ["Ba", 0.5851, 0.9737, 0.9234], ["O", 0.3447, 0.7385, 0.8885], ["O", 0.7216, 0.8946, 0.6127], ["O", 0.1012, 0.5255, 0.7492], ["O", 0.5578, 0.0253, 0.6892], ["O", 0.5165, 0.8487, 0.4588], ["Ba", 0.6311, 0.6923, 0.5606], ["Ba", 0.2699, 0.5841, 0.5571], ["O", 0.4277, 0.7507, 0.5886], ["O", 0.6304, 0.124, 0.9803], ["O", 0.8169, 0.9295, 0.5213], ["O", 0.0231, 0.7273, 0.955], ["Ba", 0.4197, 0.0039, 0.7424], ["O", 0.3934, 0.3575, 0.3452], ["Ba", 0.5492, 0.2395, 0.8604], ["O", 0.4681, 0.5466, 0.5156], ["Ba", 0.8327, 0.9644, 0.846], ["O", 0.8996, 0.8994, 0.44], ["O", 0.9124, 0.4113, 0.3497], ["O", 0.2078, 0.7923, 0.5248], ["Ba", 0.1363, 0.0073, 0.7865], ["O", 0.8897, 0.8745, 0.3485], ["Ba", 0.6722, 0.3364, 0.9394], ["Ba", 0.236, 0.0998, 0.4173], ["Ba", 0.7974, 0.0189, 0.6727], ["Ba", 0.7408, 0.525, 0.3866], ["Ba", 0.0336, 0.7989, 0.4001], ["O", 0.9631, 0.8529, 0.669], ["O", 0.4293, 0.3349, 0.978], ["O", 0.6212, 0.1816, 0.6145], ["O", 0.111, 0.4502, 0.5244], ["Ba", 0.5995, 0.6273, 0.9125], ["Ba", 0.1051, 0.7421, 0.7125], ["Ba", 0.1201, 0.5064, 0.6386], ["Ba", 0.9083, 0.4255, 0.5558], ["Ba", 0.5286, 0.2435, 0.3928], ["O", 0.8168, 0.5011, 0.9108], ["Ba", 0.9814, 0.7672, 0.5399], ["Ba", 0.9559, 0.0957, 0.9296], ["O", 0.8453, 0.9217, 0.9747], ["Ba", 0.7945, 0.3454, 0.6349], ["O", 0.511, 0.7787, 0.9565], ["O", 0.9596, 0.2466, 0.5965], ["O", 0.4056, 0.2326, 0.7399], ["O", 0.5081, 0.015, 0.3768]]}, "structure_after_r2scan": {"lattice_angstrom": [[10.9, 0.0, 0.0], [0.0, 10.9, 0.0], [0.0, 0.0, 40.979]], "sites_fractional": [["Ga", 0.9978, 0.9867, 0.3346], ["Ga", 0.2585, 0.2659, 0.3319], ["Ga", 0.0144, 0.5183, 0.3276], ["Ga", 0.2352, 0.7407, 0.3284], ["Ga", 0.452, 0.968, 0.3355], ["Ga", 0.7968, 0.2908, 0.3336], ["Ga", 0.4847, 0.486, 0.3346], ["Ga", 0.7608, 0.7759, 0.3333], ["P", 0.1303, 0.3798, 0.2973], ["P", 0.3664, 0.1188, 0.3009], ["P", 0.1205, 0.8764, 0.2977], ["P", 0.3776, 0.6219, 0.2995], ["P", 0.635, 0.3817, 0.3023], ["P", 0.8855, 0.132, 0.302], ["P", 0.6143, 0.8806, 0.3019], ["P", 0.8697, 0.6344, 0.2994], ["Ga", 0.0028, 0.2511, 0.2657], ["Ga", 0.2484, 0.9994, 0.2653], ["Ga", 0.9974, 0.7512, 0.2652], ["Ga", 0.2543, 0.5021, 0.2648], ["Ga", 0.5029, 0.2489, 0.2685], ["Ga", 0.7497, 0.005, 0.2681], ["Ga", 0.5019, 0.7508, 0.2664], ["Ga", 0.7506, 0.5027, 0.2661], ["P", 0.125, 0.125, 0.2327], ["P", 0.375, 0.375, 0.2327], ["P", 0.125, 0.625, 0.2327], ["P", 0.375, 0.875, 0.2327], ["P", 0.625, 0.125, 0.2327], ["P", 0.875, 0.375, 0.2327], ["P", 0.625, 0.625, 0.2327], ["P", 0.875, 0.875, 0.2327], ["Ga", 0.0, 0.0, 0.1995], ["Ga", 0.25, 0.25, 0.1995], ["Ga", 0.0, 0.5, 0.1995], ["Ga", 0.25, 0.75, 0.1995], ["Ga", 0.5, 0.0, 0.1995], ["Ga", 0.75, 0.25, 0.1995], ["Ga", 0.5, 0.5, 0.1995], ["Ga", 0.75, 0.75, 0.1995], ["P", 0.125, 0.375, 0.1662], ["P", 0.375, 0.125, 0.1662], ["P", 0.125, 0.875, 0.1662], ["P", 0.375, 0.625, 0.1662], ["P", 0.625, 0.375, 0.1662], ["P", 0.875, 0.125, 0.1662], ["P", 0.625, 0.875, 0.1662], ["P", 0.875, 0.625, 0.1662], ["Ga", 0.0, 0.25, 0.133], ["Ga", 0.25, 0.0, 0.133], ["Ga", 0.0, 0.75, 0.133], ["Ga", 0.25, 0.5, 0.133], ["Ga", 0.5, 0.25, 0.133], ["Ga", 0.75, 0.0, 0.133], ["Ga", 0.5, 0.75, 0.133], ["Ga", 0.75, 0.5, 0.133], ["P", 0.125, 0.125, 0.0997], ["P", 0.375, 0.375, 0.0997], ["P", 0.125, 0.625, 0.0997], ["P", 0.375, 0.875, 0.0997], ["P", 0.625, 0.125, 0.0997], ["P", 0.875, 0.375, 0.0997], ["P", 0.625, 0.625, 0.0997], ["P", 0.875, 0.875, 0.0997], ["Ga", 0.0015, 0.9975, 0.0663], ["Ga", 0.2508, 0.2493, 0.0659], ["Ga", 0.0061, 0.5047, 0.0649], ["Ga", 0.2499, 0.7487, 0.0626], ["Ga", 0.4967, 0.9932, 0.0655], ["Ga", 0.7512, 0.2482, 0.0692], ["Ga", 0.5004, 0.4982, 0.0666], ["Ga", 0.7526, 0.7488, 0.0665], ["P", 0.1377, 0.3828, 0.0314], ["P", 0.3623, 0.1114, 0.0323], ["P", 0.1144, 0.8813, 0.0276], ["P", 0.3871, 0.6156, 0.0284], ["P", 0.626, 0.3647, 0.0366], ["P", 0.8687, 0.1229, 0.0365], ["P", 0.6239, 0.8651, 0.0326], ["P", 0.8818, 0.635, 0.0314], ["Ga", 0.9876, 0.2589, 0.0073], ["Ga", 0.2025, 0.0402, 0.9933], ["Ga", 0.9527, 0.7985, 0.9923], ["Ga", 0.3095, 0.4536, 0.9935], ["Ga", 0.5121, 0.2225, 0.0056], ["Ga", 0.7358, 0.0096, 0.0026], ["Ga", 0.5546, 0.7042, 0.9963], ["Ga", 0.7602, 0.486, 0.0065], ["Ba", 0.2652, 0.7502, 0.9572], ["Ba", 0.5103, 0.3352, 0.5719], ["O", 0.7482, 0.2393, 0.3738], ["O", 0.7164, 0.3009, 0.5358], ["Ba", 0.076, 0.6857, 0.8121], ["O", 0.7075, 0.741, 0.375], ["O", 0.3033, 0.5621, 0.8188], ["O", 0.6405, 0.5439, 0.6056], ["Ba", 0.2129, 0.944, 0.884], ["Ba", 0.2504, 0.4814, 0.3908], ["Ba", 0.4194, 0.752, 0.8358], ["O", 0.2423, 0.8778, 0.8239], ["Ba", 0.5118, 0.0725, 0.4784], ["Ba", 0.491, 0.9938, 0.628], ["Ba", 0.323, 0.7065, 0.4783], ["O", 0.342, 0.184, 0.5357], ["O", 0.3742, 0.1948, 0.4427], ["O", 0.1656, 0.6206, 0.4353], ["Ba", 0.7287, 0.7787, 0.473], ["O", 0.3053, 0.4465, 0.6053], ["O", 0.0526, 0.0136, 0.3766], ["O", 0.4732, 0.4012, 0.8971], ["O", 0.3971, 0.1007, 0.8896], ["O", 0.6537, 0.5764, 0.9797], ["Ba", 0.6506, 0.452, 0.4918], ["Ba", 0.329, 0.9482, 0.5523], ["O", 0.7252, 0.1867, 0.8918], ["O", 0.8998, 0.5277, 0.6709], ["Ba", 0.2742, 0.4462, 0.7656], ["O", 0.5028, 0.5334, 0.3784], ["Ba", 0.8187, 0.7184, 0.6351], ["O", 0.7574, 0.2705, 0.6919], ["Ba", 0.2491, 0.5145, 0.8814], ["Ba", 0.9816, 0.231, 0.3967], ["Ba", 0.1302, 0.8616, 0.6304], ["O", 0.3348, 0.849, 0.3531], ["O", 0.2207, 0.6852, 0.663], ["O", 0.0891, 0.1629, 0.98], ["O", 0.1252, 0.6275, 0.3508], ["Ba", 0.0091, 0.4848, 0.9499], ["O", 0.262, 0.9964, 0.9534], ["Ba", 0.429, 0.6157, 0.6346], ["Ba", 0.7752, 0.0979, 0.5745], ["Ba", 0.994, 0.5075, 0.4693], ["O", 0.1886, 0.9279, 0.7398], ["O", 0.0611, 0.3085, 0.9073], ["O", 0.2461, 0.5027, 0.9546], ["Ba", 0.8925, 0.7332, 0.9026], ["O", 0.1964, 0.2497, 0.3734], ["O", 0.8015, 0.6154, 0.5198], ["Ba", 0.4926, 0.7646, 0.3959], ["Ba", 0.8867, 0.4341, 0.7223], ["O", 0.6762, 0.1494, 0.4444], ["O", 0.9724, 0.9584, 0.8878], ["Ba", 0.7361, 0.0034, 0.3935], ["O", 0.0335, 0.2745, 0.4554], ["O", 0.6657, 0.8234, 0.8835], ["Ba", 0.8648, 0.1048, 0.4785], ["Ba", 0.2768, 0.2402, 0.9319], ["Ba", 0.1828, 0.2395, 0.5863], ["Ba", 0.9005, 0.3874, 0.8702], ["Ba", 0.2369, 0.2941, 0.489], ["O", 0.9371, 0.8802, 0.8052], ["O", 0.8645, 0.3617, 0.9861], ["O", 0.2526, 0.0343, 0.6034], ["O", 0.0242, 0.5873, 0.8664], ["O", 0.7787, 0.5619, 0.4448], ["O", 0.011, 0.6776, 0.5971], ["Ba", 0.5264, 0.2647, 0.6866], ["Ba", 0.5439, 0.9716, 0.9261], ["O", 0.3353, 0.7321, 0.8928], ["O", 0.7131, 0.9237, 0.6179], ["O", 0.0722, 0.537, 0.752], ["O", 0.5319, 0.0395, 0.6879], ["O", 0.4946, 0.8459, 0.4556], ["Ba", 0.6121, 0.695, 0.56], ["Ba", 0.2573, 0.5914, 0.5556], ["O", 0.4125, 0.7656, 0.5899], ["O", 0.6249, 0.1208, 0.9808], ["O", 0.8008, 0.9436, 0.5233], ["O", 0.0184, 0.7255, 0.9566], ["Ba", 0.3867, 0.0315, 0.7369], ["O", 0.3901, 0.3554, 0.3465], ["Ba", 0.5269, 0.2419, 0.8607], ["O", 0.4659, 0.5698, 0.5189], ["Ba", 0.7987, 0.9706, 0.8499], ["O", 0.8738, 0.9119, 0.4399], ["O", 0.9162, 0.4092, 0.3519], ["O", 0.1924, 0.7979, 0.5232], ["Ba", 0.1032, 0.0068, 0.7906], ["O", 0.8779, 0.8811, 0.3487], ["Ba", 0.6531, 0.3387, 0.9399], ["Ba", 0.2681, 0.0546, 0.4012], ["Ba", 0.7805, 0.0324, 0.6729], ["Ba", 0.7409, 0.5178, 0.3879], ["Ba", 0.0007, 0.7881, 0.4012], ["O", 0.9455, 0.8638, 0.6705], ["O", 0.4201, 0.3305, 0.9796], ["O", 0.5973, 0.2034, 0.6167], ["O", 0.1034, 0.453, 0.5243], ["Ba", 0.5724, 0.6272, 0.9132], ["Ba", 0.0821, 0.7525, 0.7137], ["Ba", 0.1013, 0.5186, 0.6388], ["Ba", 0.9005, 0.4389, 0.5558], ["Ba", 0.5288, 0.2553, 0.3974], ["O", 0.7939, 0.5009, 0.912], ["Ba", 0.9637, 0.78, 0.5395], ["Ba", 0.927, 0.1081, 0.9306], ["O", 0.8433, 0.9191, 0.9761], ["Ba", 0.7756, 0.3632, 0.6343], ["O", 0.501, 0.7735, 0.9588], ["O", 0.9441, 0.2618, 0.5971], ["O", 0.3835, 0.2602, 0.7363], ["O", 0.4978, 0.0223, 0.3762]]}, "definitions": "The barrier for holes is the channel's valence edge less the insulator's, and that for electrons is the insulator's conduction edge less the channel's. By our own rule, the glass's valence edge passes over one filled level for every 20 anions, which in oxides usually puts it 0.2 to 0.7 eV under the highest, and with nitrogen can put it further. Its conduction edge passes over up to as many empty levels that are spread over fewer than ten atoms.", "run_times": ["r²SCAN and HSE06 on the channel's crystal in our DFT code (8 atoms): 15 s on 16 vCPUs (AMD EPYC).", "melt, quench and vibrations of the glass with PET-MAD, 6 runs (88 atoms): 935 to 1,506 s each on 4 vCPUs (AMD EPYC).", "r²SCAN relaxation of the glass in our DFT code, 6 runs (88 atoms): 201 to 2,735 s each on 16 vCPUs (AMD EPYC, Intel Xeon).", "levels of the glass in our DFT code, once with HSE06 and twice with dielectric-dependent PBE0, 6 runs (88 atoms): 299 to 526 s each on 16 vCPUs (AMD EPYC, Intel Xeon).", "melt and quench of the insulator on the channel with PET-MAD, 10 runs (202 atoms): 414 to 1,475 s each on 16 vCPUs (AMD EPYC, Intel Xeon).", "r²SCAN relaxation of the stack in our DFT code, 10 runs (202 atoms): 231 to 744 s each on 16 vCPUs (AMD EPYC, Intel Xeon)."]}